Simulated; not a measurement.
{"material": "amorphous SiO₂/largely crystalline HfO₂ with an oxide layer of 50% In and 50% Sc", "family": "dipole layers between amorphous silica and largely crystalline hafnia", "design": {"dopant": "In", "codopant": "Sc", "share": 50}, "added_cations_1e14_per_cm2": {"In": 3.63, "Sc": 3.63}, "method": "Learned potentials made this structure. NEP89 quenched the two films, and PET-MAD relaxed them, and then, with every mass set to 25 u, melted the middle of the stack at 5000 K, held it at 3200 K for 4.5 ps, cooled it to 1400 K in 9 ps and then to 100 K, and relaxed it. r²SCAN at 500 eV (PAW, Γ point, dipole correction) then relaxed it for up to 12 steps, towards 0.12 eV/Å. Atoms tagged 0 stayed where the potentials put them, and those tagged 2 moved as one body. The undoped stacks' and crystalline oxides' values were calculated beforehand in the DFT code, with the same PAW files. A threshold shift is the vacuum step of a blank, which is the same stack with a layer of HfO₂, less this stack's.", "check_against_measurements": "This method missed its check: for six elements, differences between mean shifts were 0.32 V off, where 0.25 was allowed and predicting no change gives 0.44. That supports a large change's direction, and not its size. The other quantities are unchecked. No measured shift was compared for In. Measured with Sc alone, in other stacks: −0.05 V for a whole film of its oxide, with fixed charge taken out (Adachi et al., ECS Transactions 11(4), 157, 2007).", "limits": "There is no silicon channel, gate metal or fixed charge, and the layer was put at the interface by hand. The potentials have no explicit long-range electrostatics. PET-MAD's energies favour large dipoles more than r²SCAN's do, so it probably exaggerates differences between layers. The slab's free faces can set its gap. The melt's height is fixed by an assumed volume for each oxide, which the added thickness mostly repeats.", "note": "This is one small glass. Its step scatters from glass to glass by 0.6 to 1.2 V, depending on the layer, so only the mean of many is a prediction. A state's shares are as the DFT code divides it among the atoms, and another division would give other shares.", "zero_of_the_shifts": "The blank only adds HfO₂ to HfO₂, which should shift nothing, yet its vacuum step lies 0.26 ± 0.05 V from that of the stack with no layer, for an unknown cause. So the zero of these shifts is unsure by about that much, and those from the blank were mostly more negative than the measured ones. This layer's mean shift is negative from the blank and positive from the stack with no layer, so the calculation doesn't show which way it moves a threshold.", "threshold_shift_of_all_cells_V": {"mean": -0.08, "standard_error": 0.066, "cells": 127, "mean_from_the_stack_with_no_layer": 0.192}, "r2SCAN": {"vacuum_step_hafnia_less_silica_eV": -1.187, "slab_gap_eV": 3.488, "highest_filled_state_shares": {"O": 0.94, "Si": 0.0, "Hf": 0.03, "Sc": 0.02, "In": 0.01}, "lowest_empty_state_shares": {"O": 0.54, "Si": 0.02, "Hf": 0.06, "Sc": 0.03, "In": 0.36}, "threshold_shift_V": 0.161, "largest_force_left_eV_per_angstrom": 0.419, "dopants": {"In": {"effective_coordination_number": 4.88, "oxygen_bond_angstrom": 2.132, "share_of_its_oxygens_on_Si": 0.12, "share_of_its_oxygens_on_Hf": 0.69}, "Sc": {"effective_coordination_number": 4.66, "oxygen_bond_angstrom": 2.058, "share_of_its_oxygens_on_Si": 0.47, "share_of_its_oxygens_on_Hf": 0.4}}, "Si_O_Si_bridges": 44, "oxygens_on_one_Si": 8, "O_O_bonds": 0}, "structure_from_the_learned_potentials": {"cell_angstrom": [10.5, 10.5, 29.0], "elements": "O Si O Si O O O O O O Si O Si O O O O Si O Si O O O Si O O Si O O O O Si Si Si O O Si O Si O O O O O O O Si Si Si O Si O Si Si O Si O O O O Si O Si Si O O O O O O Si O O Hf O O O O O O O Hf O O Hf O O Hf Hf Hf Hf O O O O O Hf O O O O O Hf O Hf Hf Hf O Hf O Hf Hf O O O Hf O Hf Hf O O O O Hf O O O O O O Hf O O Hf O O Hf O O Hf Hf O O O Sc Sc O Sc O In O O O O Sc O O In O In O O In O", "tags": "10001100010110110101101110011001111100011100111000100111100001000000010011211212221112221112221121211221212112211211211221221222211222112112221111111111111111111111", "positions_angstrom": [[2.891, 4.062, 12.284], [8.499, 0.38, 6.525], [6.005, 5.307, 8.118], [9.253, 5.872, 7.06], [6.972, 2.177, 12.118], [6.962, 3.834, 10.051], [2.183, 1.842, 8.306], [8.112, 10.235, 7.968], [0.698, 2.908, 6.386], [6.117, 9.047, 9.393], [9.8, 2.844, 7.233], [10.223, 5.997, 13.326], [1.003, 1.613, 9.441], [5.594, 0.103, 7.499], [1.616, 2.369, 10.773], [9.01, 0.668, 11.386], [1.512, 9.627, 7.975], [6.352, 8.555, 10.907], [10.091, 1.973, 8.569], [8.88, 7.307, 9.902], [4.369, 3.885, 9.884], [7.318, 10.379, 5.513], [6.798, 1.007, 9.83], [4.107, 4.614, 11.31], [6.876, 9.829, 11.816], [7.854, 5.862, 6.228], [1.434, 7.113, 6.211], [10.446, 9.328, 12.496], [2.852, 8.368, 9.926], [1.994, 0.681, 5.946], [9.397, 4.352, 7.599], [9.62, 5.254, 12.051], [10.088, 9.956, 11.043], [1.409, 3.268, 12.107], [2.487, 7.858, 12.501], [7.388, 0.25, 14.385], [5.011, 2.874, 6.31], [5.503, 6.865, 6.01], [4.252, 7.87, 6.018], [9.471, 8.798, 10.089], [4.966, 8.17, 11.61], [0.721, 0.181, 10.158], [9.069, 6.907, 8.324], [4.816, 9.271, 5.302], [9.676, 6.212, 10.75], [3.693, 6.097, 10.912], [6.916, 3.759, 11.681], [2.5, 8.381, 8.366], [2.096, 2.129, 6.702], [8.59, 2.023, 6.503], [3.447, 7.659, 11.27], [5.71, 4.23, 5.729], [5.738, 3.947, 8.994], [2.832, 7.022, 16.396], [8.143, 4.591, 12.305], [7.399, 0.817, 11.333], [2.262, 6.35, 14.993], [1.685, 7.072, 7.83], [0.053, 6.23, 6.092], [9.991, 10.393, 6.219], [1.025, 9.971, 6.444], [5.488, 4.412, 12.176], [6.66, 10.376, 8.681], [6.28, 5.552, 6.516], [3.852, 8.416, 7.485], [5.303, 1.534, 5.428], [3.381, 3.003, 6.276], [5.571, 2.79, 7.855], [1.128, 8.597, 5.616], [1.221, 2.94, 13.694], [5.718, 0.02, 5.876], [2.946, 6.941, 5.525], [2.95, 3.049, 18.102], [10.449, 2.502, 15.617], [6.43, 9.256, 21.878], [9.277, 7.486, 17.772], [0.952, 7.808, 19.491], [6.428, 4.01, 21.879], [0.098, 2.273, 17.636], [8.18, 3.684, 23.69], [8.18, 8.935, 23.691], [4.678, 5.124, 22.173], [10.052, 8.215, 14.894], [1.283, 0.113, 20.042], [10.012, 1.348, 19.478], [9.929, 9.258, 21.875], [1.186, 1.241, 23.638], [8.178, 10.372, 22.165], [1.163, 3.952, 18.255], [2.998, 1.61, 19.588], [8.157, 9.182, 18.443], [9.932, 1.283, 21.684], [4.68, 1.241, 23.637], [2.926, 4.011, 21.88], [2.923, 0.291, 18.014], [7.793, 9.033, 16.414], [4.68, 10.371, 22.166], [4.761, 0.165, 19.919], [1.177, 3.681, 23.698], [9.999, 10.184, 18.205], [0.145, 0.696, 15.15], [6.429, 6.534, 21.688], [2.928, 7.787, 23.27], [8.216, 7.825, 19.982], [2.928, 2.534, 23.265], [8.02, 4.113, 17.627], [9.929, 2.537, 23.266], [7.874, 5.372, 16.05], [1.407, 9.387, 18.302], [1.174, 8.934, 23.692], [1.179, 5.122, 22.172], [9.794, 6.521, 19.474], [6.68, 0.26, 18.08], [2.931, 1.288, 21.678], [8.216, 0.155, 20.067], [2.758, 6.699, 19.612], [4.675, 3.682, 23.694], [6.507, 6.607, 19.619], [4.741, 9.701, 18.081], [9.932, 4.006, 21.879], [8.172, 1.244, 23.635], [1.19, 5.318, 19.961], [1.185, 6.494, 23.642], [1.178, 10.374, 22.164], [6.143, 8.258, 18.548], [2.934, 6.537, 21.685], [2.927, 9.262, 21.883], [9.928, 6.533, 21.688], [8.181, 6.493, 23.643], [9.854, 4.927, 18.081], [6.554, 1.632, 19.569], [6.427, 1.284, 21.679], [4.68, 8.931, 23.691], [6.43, 7.785, 23.27], [4.834, 2.712, 19.771], [1.148, 2.63, 19.848], [9.929, 7.79, 23.267], [4.596, 5.707, 19.954], [3.392, 8.415, 18.925], [6.427, 2.536, 23.263], [8.181, 5.123, 22.17], [4.679, 6.491, 23.647], [4.423, 4.47, 15.706], [8.339, 2.6, 19.214], [8.648, 7.258, 15.854], [2.646, 4.37, 14.766], [5.079, 10.435, 16.106], [0.923, 7.524, 13.65], [7.412, 7.342, 10.673], [6.118, 9.08, 15.024], [6.268, 5.407, 17.917], [6.772, 7.251, 14.609], [1.906, 8.315, 16.667], [1.337, 3.913, 16.129], [5.857, 5.907, 15.815], [8.49, 2.738, 16.047], [6.316, 2.774, 17.556], [4.667, 4.058, 18.034], [2.646, 5.908, 17.678], [9.334, 10.009, 14.211], [8.063, 5.287, 19.932], [0.113, 4.068, 11.617], [6.885, 1.267, 16.164], [4.424, 7.402, 16.278]]}, "structure_after_r2SCAN": {"cell_angstrom": [10.5, 10.5, 29.0], "elements": "O Si O Si O O O O O O Si O Si O O O O Si O Si O O O Si O O Si O O O O Si Si Si O O Si O Si O O O O O O O Si Si Si O Si O Si Si O Si O O O O Si O Si Si O O O O O O Si O O Hf O O O O O O O Hf O O Hf O O Hf Hf Hf Hf O O O O O Hf O O O O O Hf O Hf Hf Hf O Hf O Hf Hf O O O Hf O Hf Hf O O O O Hf O O O O O O Hf O O Hf O O Hf O O Hf Hf O O O Sc Sc O Sc O In O O O O Sc O O In O In O O In O", "tags": "10001100010110110101101110011001111100011100111000100111100001000000010011211212221112221112221121211221212112211211211221221222211222112112221111111111111111111111", "positions_angstrom": [[3.098, 3.834, 12.257], [8.499, 0.38, 6.525], [6.005, 5.307, 8.118], [9.253, 5.872, 7.06], [6.947, 2.206, 12.088], [6.998, 3.808, 9.998], [2.183, 1.842, 8.306], [8.112, 10.235, 7.968], [0.698, 2.908, 6.386], [6.153, 8.986, 9.315], [9.8, 2.844, 7.233], [9.999, 6.324, 13.367], [0.98, 1.6, 9.401], [5.594, 0.103, 7.499], [1.479, 2.554, 10.61], [8.992, 0.651, 11.338], [1.512, 9.627, 7.975], [6.385, 8.472, 10.813], [10.091, 1.973, 8.569], [8.944, 7.315, 9.89], [4.396, 3.988, 9.899], [7.318, 10.379, 5.513], [6.762, 0.947, 9.887], [4.191, 4.66, 11.351], [6.825, 9.739, 11.763], [7.854, 5.862, 6.228], [1.434, 7.113, 6.211], [10.448, 9.303, 12.49], [2.888, 8.32, 9.908], [1.994, 0.681, 5.946], [9.397, 4.352, 7.599], [9.689, 5.399, 12.102], [10.096, 9.959, 11.061], [1.53, 3.272, 12.024], [2.597, 8.209, 12.494], [7.568, 0.3, 13.864], [5.011, 2.874, 6.31], [5.503, 6.865, 6.01], [4.252, 7.87, 6.018], [9.513, 8.809, 10.068], [5.034, 8.012, 11.525], [0.761, 0.212, 10.213], [9.069, 6.907, 8.324], [4.816, 9.271, 5.302], [9.758, 6.222, 10.717], [3.498, 6.072, 11.145], [7.014, 3.769, 11.622], [2.5, 8.381, 8.366], [2.096, 2.129, 6.702], [8.59, 2.023, 6.503], [3.454, 7.691, 11.292], [5.71, 4.23, 5.729], [5.738, 3.947, 8.994], [3.191, 6.92, 15.757], [8.322, 4.505, 12.201], [7.383, 0.771, 11.412], [2.508, 6.14, 14.467], [1.685, 7.072, 7.83], [0.053, 6.23, 6.092], [9.991, 10.393, 6.219], [1.025, 9.971, 6.444], [5.639, 4.557, 12.129], [6.66, 10.376, 8.681], [6.28, 5.552, 6.516], [3.852, 8.416, 7.485], [5.303, 1.534, 5.428], [3.381, 3.003, 6.276], [5.571, 2.79, 7.855], [1.128, 8.597, 5.616], [1.347, 2.617, 13.468], [5.718, 0.02, 5.876], [2.946, 6.941, 5.525], [3.047, 3.013, 17.549], [10.575, 2.323, 15.209], [6.539, 9.13, 21.226], [8.908, 7.147, 17.186], [1.006, 7.662, 18.503], [6.536, 3.883, 21.228], [0.226, 2.115, 17.196], [8.289, 3.557, 23.039], [8.288, 8.808, 23.04], [4.786, 4.997, 21.521], [10.377, 8.202, 15.037], [1.389, -0.07, 19.325], [10.088, 1.157, 18.891], [10.037, 9.131, 21.223], [1.295, 1.114, 22.986], [8.287, 10.246, 21.513], [1.229, 3.806, 17.813], [3.104, 1.496, 18.958], [8.179, 9.065, 17.791], [10.04, 1.156, 21.032], [4.789, 1.114, 22.986], [3.035, 3.884, 21.228], [3.028, 0.26, 17.312], [7.965, 8.972, 15.711], [4.789, 10.244, 21.514], [4.853, 0.07, 19.258], [1.286, 3.554, 23.046], [10.034, 10.005, 17.57], [0.46, 0.476, 15.036], [6.538, 6.407, 21.037], [3.037, 7.66, 22.618], [8.331, 7.773, 19.424], [3.037, 2.408, 22.613], [8.122, 4.034, 17.111], [10.038, 2.41, 22.614], [7.986, 5.09, 15.361], [1.493, 9.348, 17.453], [1.283, 8.808, 23.04], [1.288, 4.995, 21.521], [9.863, 6.441, 18.826], [6.753, 0.177, 17.419], [3.04, 1.161, 21.026], [8.285, 0.03, 19.424], [2.858, 6.677, 18.961], [4.783, 3.555, 23.042], [6.657, 6.546, 18.967], [4.816, 9.629, 17.399], [10.041, 3.88, 21.227], [8.281, 1.118, 22.984], [1.318, 5.267, 19.348], [1.294, 6.367, 22.99], [1.286, 10.247, 21.513], [6.2, 8.205, 17.942], [3.042, 6.41, 21.034], [3.036, 9.135, 21.231], [10.037, 6.406, 21.036], [8.29, 6.366, 22.992], [9.97, 4.818, 17.504], [6.637, 1.529, 18.941], [6.536, 1.157, 21.028], [4.789, 8.804, 23.04], [6.539, 7.658, 22.618], [4.919, 2.616, 19.198], [1.264, 2.485, 19.363], [10.038, 7.663, 22.616], [4.713, 5.631, 19.295], [3.437, 8.403, 18.288], [6.536, 2.409, 22.611], [8.29, 4.996, 21.519], [4.788, 6.364, 22.996], [4.612, 4.277, 15.256], [8.438, 2.48, 18.631], [8.809, 6.969, 15.131], [2.811, 4.138, 14.507], [5.183, 10.303, 15.43], [1.125, 7.661, 13.682], [7.472, 7.29, 10.62], [6.292, 8.992, 14.332], [6.432, 5.362, 17.276], [7.022, 7.14, 13.992], [2.346, 8.294, 15.869], [1.315, 3.874, 15.717], [6.078, 5.696, 15.109], [8.626, 2.545, 15.594], [6.386, 2.723, 17.023], [4.77, 4.071, 17.54], [2.994, 5.888, 17.07], [9.429, 9.905, 14.313], [8.161, 5.166, 19.303], [0.478, 4.46, 11.918], [6.859, 1.281, 15.553], [4.762, 7.26, 15.556]]}, "run_times": ["melt and quench of 2 cells with the learned potential PET-MAD, 64 runs (164 atoms): 2,557 to 7,213 s each on 4 vCPUs (AMD EPYC, Intel Xeon).", "r²SCAN relaxation, 128 runs (164 atoms): 101 to 719 s each on 16 vCPUs (AMD EPYC, Intel Xeon).", "HSE06 single point, 4 runs (164 atoms): 594 to 761 s each on 16 vCPUs (AMD EPYC, Intel Xeon)."]}